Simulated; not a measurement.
{"formula": "K2Hf(PO4)2", "space_group": "P-3", "property": "electric field gradients and quadrupole couplings", "method": {"name": "r²SCAN", "program": "dft", "known_error": "In our tests on 74 crystals, 83 quadrupole couplings of various elements lay typically 10% from the measured ones, and within 25% four times in five, though small ones can be far off."}, "notes": ["The gradients are for atoms at rest. Vzz is the tensor's principal value of largest size. A coupling is the size of eQVzz/h, for the isotope's tabulated quadrupole moment Q (Stone, IAEA, INDC(NDS)-0833, 2021). A site's number counts its element's sites in the structure's order.", "Spin–orbit coupling is left out, which can move the gradients at and beside Hf. In our tests it moved some heavy elements' by next to nothing, and Bi's in Bi₂Se₃ by over half.", "The remaining notes are on the crystal's structure and ground state.", "The gap in r²SCAN is typically 20 to 30% too narrow, by our tests."], "structure": {"cell": {"a": 5.154, "c": 9.026}, "sites": [["K", "2d", "1/3", "2/3", 0.3495], ["Hf", "1a", 0, 0, 0], ["P", "2d", "1/3", "2/3", 0.8069], ["O", "2d", "1/3", "2/3", 0.6396], ["O", "6g", 0.0867, 0.3599, 0.8661]], "relaxed_in": "r²SCAN", "starting_structure": "a calculated one, made by putting other elements into a structure from the Materials Project or the Crystallography Open Database and relaxing it with the learned potential PET-OMat"}, "values": {"sites": {"K": {"Vzz_1e21_V_per_m2": -2.06, "asymmetry": 0.0, "Vzz_axis": "along c (towards a neighbouring O)", "isotope": "39K", "quadrupole_coupling_size_MHz": 3.01, "highest_NQR_line_MHz": 1.5}, "Hf": {"Vzz_1e21_V_per_m2": -0.52, "asymmetry": 0.0, "isotope": "177Hf", "quadrupole_coupling_size_MHz": 42.7, "highest_NQR_line_MHz": 9.15}, "P": {"Vzz_1e21_V_per_m2": -2.83, "asymmetry": 0.0}, "O1": {"Vzz_1e21_V_per_m2": 7.62, "asymmetry": 0.0, "isotope": "17O", "quadrupole_coupling_size_MHz": 4.72, "highest_NQR_line_MHz": 1.41}, "O2": {"Vzz_1e21_V_per_m2": 9.09, "asymmetry": 0.13, "isotope": "17O", "quadrupole_coupling_size_MHz": 5.63, "highest_NQR_line_MHz": 1.68}}}, "ground_state": {"method": "r²SCAN", "program": "dft", "energy_above_hull_meV_per_atom": 0, "magnetic_order": "none"}, "run_times": {"this_property": ["r²SCAN single point with electric field gradients (13 atoms, 196 k-points): 35 s on 4 vCPUs (Intel Xeon)."]}}